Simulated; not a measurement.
{"material": "amorphous SiO₂/largely crystalline HfO₂ with an oxide layer of 50% Gd and 50% Zr", "family": "dipole layers between amorphous silica and largely crystalline hafnia", "design": {"dopant": "Gd", "codopant": "Zr", "share": 50}, "added_cations_1e14_per_cm2": {"Gd": 3.63, "Zr": 3.63}, "method": "Learned potentials made this structure. NEP89 quenched the two films, and PET-MAD relaxed them, and then, with every mass set to 25 u, melted the middle of the stack at 5000 K, held it at 3200 K for 4.5 ps, cooled it to 1400 K in 9 ps and then to 100 K, and relaxed it. r²SCAN in VASP at 420 eV (PAW, Γ point, dipole correction) then relaxed it for up to 12 steps, towards 0.12 eV/Å. Atoms tagged 0 stayed where the potentials put them, and those tagged 2 moved as one body. A threshold shift is the vacuum step of a blank, which is the same stack with a layer of HfO₂, less this stack's. The learned potential is poor for open 4f shells, so it melted Y in place of Gd, and only the DFT relaxation tells the two apart. There Gd is trivalent, with its 4f electrons held in the core, so their levels are left out of the gap. Our DFT code has no PAW file of Eu, Gd or Yb with 4f in the core, so VASP calculated these cells. The undoped ones are our DFT code's.", "check_against_measurements": "This method missed its check: for six elements, differences between mean shifts were 0.32 V off, where 0.25 was allowed and predicting no change gives 0.44. That supports a large change's direction, and not its size. The other quantities are unchecked. Measured with Gd alone, in other stacks: about −0.35 V from a cap of unknown dose, though +0.11 V without the gate's silicon overlayer (Caraveo-Frescas et al., Applied Physics Letters, 2012). No measured shift was compared for Zr.", "limits": "There is no silicon channel, gate metal or fixed charge, and the layer was put at the interface by hand. The potentials have no explicit long-range electrostatics. PET-MAD's energies favour large dipoles more than r²SCAN's do, so it probably exaggerates differences between layers. The slab's free faces can set its gap. The melt's height is fixed by an assumed volume for each oxide, which the added thickness mostly repeats.", "note": "This is one small glass. Its step scatters from glass to glass by 0.6 to 1.2 V, depending on the layer, so only the mean of many is a prediction. A state's shares are of its weight inside VASP's PAW spheres, and another division would give other shares.", "zero_of_the_shifts": "The blank only adds HfO₂ to HfO₂, which should shift nothing, yet its vacuum step lies 0.26 ± 0.05 V from that of the stack with no layer, for an unknown cause. So the zero of these shifts is unsure by about that much, and those from the blank were mostly more negative than the measured ones. This layer's mean shift is negative from the blank and positive from the stack with no layer, so the calculation doesn't show which way it moves a threshold.", "threshold_shift_of_all_cells_V": {"mean": -0.202, "standard_error": 0.063, "cells": 128, "mean_from_the_stack_with_no_layer": 0.063}, "r2SCAN": {"vacuum_step_hafnia_less_silica_eV": -1.02, "slab_gap_eV": 4.359, "highest_filled_state_shares": {"O": 0.91, "Si": 0.0, "Hf": 0.08, "Zr": 0.0, "Gd": 0.01}, "lowest_empty_state_shares": {"O": 0.13, "Si": 0.0, "Hf": 0.84, "Zr": 0.02, "Gd": 0.01}, "threshold_shift_V": -0.07, "largest_force_left_eV_per_angstrom": 0.506, "dopants": {"Gd": {"effective_coordination_number": 4.75, "oxygen_bond_angstrom": 2.275, "share_of_its_oxygens_on_Si": 0.35, "share_of_its_oxygens_on_Hf": 0.5}, "Zr": {"effective_coordination_number": 5.24, "oxygen_bond_angstrom": 2.086, "share_of_its_oxygens_on_Si": 0.17, "share_of_its_oxygens_on_Hf": 0.67}}, "Si_O_Si_bridges": 42, "oxygens_on_one_Si": 11, "O_O_bonds": 0}, "structure_from_the_learned_potentials": {"cell_angstrom": [10.5, 10.5, 29.0], "elements": "O O O Si O O Si Si O O O O O O Si O O Si Si O O O Si O O Si Si Si Si O O O Si Si O O O O O O O O O Si O Si O O O O O O Si Si Si O Si O Si O Si O O Si O Si Si O O O O O O O Hf Hf O O O Hf O O O Hf O Hf Hf O O O O Hf O Hf O O Hf O Hf O Hf O O Hf O Hf O O O O O O Hf O O O O Hf Hf Hf O O O O O Hf O Hf O O O Hf Hf Hf O O Hf O Hf O O O O O O Zr O Gd Gd Zr O O Zr O O O O O Zr O Gd O O O O Gd", "tags": "0101010001001100011110011111000000101000011100110011001110000000111100112121111221111222211111112111122221221222211122112221111212112112212211211111111111111111111111", "positions_angstrom": [[1.491, 1.993, 8.806], [10.36, 4.684, 9.754], [9.067, 2.102, 5.3], [6.387, 8.717, 11.497], [9.126, 8.83, 7.458], [2.687, 3.712, 10.642], [10.117, 4.784, 8.182], [3.852, 3.66, 6.469], [1.049, 8.034, 7.525], [5.232, 8.659, 10.281], [8.272, 7.332, 5.457], [5.706, 0.946, 8.027], [7.151, 2.018, 9.895], [0.492, 10.062, 9.024], [5.2, 6.271, 7.084], [8.322, 10.027, 5.262], [3.523, 3.583, 8.029], [0.741, 0.831, 9.984], [6.967, 3.114, 11.103], [5.549, 3.808, 11.07], [1.784, 0.595, 11.198], [2.605, 4.09, 5.557], [10.39, 8.672, 8.46], [6.054, 8.36, 13.052], [9.52, 6.314, 11.748], [8.567, 10.391, 10.959], [6.811, 3.072, 14.043], [9.607, 4.747, 11.205], [1.323, 4.971, 5.931], [8.034, 4.657, 5.654], [4.728, 7.453, 6.078], [4.507, 6.543, 8.531], [7.152, 0.854, 8.778], [3.943, 8.838, 6.374], [2.817, 7.735, 10.182], [4.949, 4.838, 6.379], [8.157, 4.199, 10.882], [9.481, 3.463, 7.478], [6.614, 1.457, 5.581], [8.233, 0.871, 7.559], [0.058, 4.29, 5.192], [7.83, 10.073, 9.519], [3.992, 6.455, 12.211], [4.097, 7.986, 9.246], [1.112, 4.947, 7.559], [1.286, 8.006, 5.912], [0.035, 4.167, 12.385], [10.143, 3.58, 16.021], [4.82, 10.1, 5.947], [6.773, 6.34, 7.345], [7.156, 10.2, 11.805], [9.939, 7.617, 9.585], [9.26, 3.594, 5.861], [5.319, 1.043, 6.437], [2.512, 3.189, 9.202], [9.473, 9.144, 11.526], [2.208, 10.401, 12.681], [9.29, 6.03, 7.542], [9.034, 8.709, 5.833], [0.013, 8.662, 5.184], [8.076, 6.075, 6.461], [2.578, 8.879, 5.523], [1.52, 6.485, 5.434], [8.101, 0.973, 5.936], [2.998, 0.927, 13.636], [2.948, 7.599, 11.811], [9.091, 7.668, 10.956], [3.178, 9.11, 12.387], [3.565, 8.89, 7.953], [4.25, 2.17, 6.041], [0.866, 9.816, 13.405], [9.727, 1.074, 10.677], [6.617, 5.356, 23.11], [0.204, 1.682, 17.861], [3.905, 5.593, 23.21], [9.28, 1.564, 19.332], [10.351, 5.669, 17.864], [5.825, 10.357, 15.784], [4.948, 7.364, 15.887], [4.021, 1.69, 23.249], [7.929, 0.241, 23.252], [7.766, 2.085, 17.922], [7.235, 4.101, 20.025], [9.086, 8.767, 19.384], [7.442, 2.079, 15.148], [6.686, 7.283, 22.423], [1.122, 3.549, 21.64], [4.983, 7.306, 23.643], [10.202, 3.473, 23.229], [4.827, 7.002, 19.315], [3.14, 0.537, 17.267], [0.731, 3.75, 17.712], [5.788, 8.884, 17.998], [6.356, 0.314, 17.765], [7.974, 1.308, 20.882], [7.48, 7.64, 10.905], [9.279, 9.063, 23.045], [2.111, 3.757, 19.729], [4.324, 8.937, 19.52], [7.843, 7.258, 18.867], [3.435, 2.083, 18.693], [7.745, 8.041, 23.816], [8.032, 6.166, 21.279], [8.895, 5.092, 22.803], [5.412, 1.939, 21.816], [3.71, 5.271, 19.372], [2.435, 2.099, 22.167], [4.615, 5.38, 21.395], [10.445, 10.295, 19.81], [2.05, 5.005, 22.646], [2.699, 10.482, 23.409], [8.204, 8.996, 21.334], [6.107, 3.861, 21.661], [5.401, 0.275, 19.624], [3.055, 9.36, 21.123], [5.22, 2.057, 17.437], [9.978, 6.752, 23.289], [3.894, 8.92, 22.879], [6.204, 6.882, 17.588], [6.368, 3.597, 18.238], [4.352, 3.64, 23.724], [5.213, 0.0, 23.369], [7.74, 3.28, 22.708], [4.78, 3.452, 19.644], [2.224, 6.491, 20.198], [8.88, 5.484, 19.473], [5.058, 5.109, 17.651], [9.106, 1.785, 22.586], [10.277, 7.196, 20.015], [10.427, 0.335, 23.196], [10.492, 8.602, 17.792], [6.704, 8.752, 14.895], [6.549, 0.1, 21.743], [1.201, 7.127, 18.494], [1.835, 7.774, 15.654], [2.598, 7.333, 23.105], [1.408, 0.203, 21.676], [7.413, 4.551, 14.288], [1.014, 6.81, 21.898], [5.519, 8.754, 21.476], [0.012, 1.89, 21.11], [10.241, 5.047, 21.229], [0.556, 8.779, 22.012], [2.582, 8.682, 18.495], [8.595, 9.508, 14.876], [1.34, 10.333, 17.953], [7.631, 5.08, 17.661], [8.699, 5.389, 15.739], [4.029, 4.323, 12.385], [0.079, 8.891, 14.935], [1.476, 7.136, 12.334], [9.722, 3.572, 19.16], [0.785, 5.735, 13.443], [0.492, 10.494, 16.036], [2.531, 5.174, 14.321], [8.264, 10.287, 18.306], [10.066, 6.74, 14.626], [5.142, 3.091, 14.118], [3.207, 6.444, 15.809], [7.477, 7.276, 16.018], [4.147, 1.415, 15.385], [2.582, 3.089, 17.218], [2.514, 5.785, 17.646], [2.248, 0.851, 19.7], [7.246, 2.464, 12.565], [9.282, 1.496, 16.003]]}, "structure_after_r2SCAN": {"cell_angstrom": [10.5, 10.5, 29.0], "elements": "O O O Si O O Si Si O O O O O O Si O O Si Si O O O Si O O Si Si Si Si O O O Si Si O O O O O O O O O Si O Si O O O O O O Si Si Si O Si O Si O Si O O Si O Si Si O O O O O O O Hf Hf O O O Hf O O O Hf O Hf Hf O O O O Hf O Hf O O Hf O Hf O Hf O O Hf O Hf O O O O O O Hf O O O O Hf Hf Hf O O O O O Hf O Hf O O O Hf Hf Hf O O Hf O Hf O O O O O O Zr O Gd Gd Zr O O Zr O O O O O Zr O Gd O O O O Gd", "tags": "0101010001001100011110011111000000101000011100110011001110000000111100112121111221111222211111112111122221221222211122112221111212112112212211211111111111111111111111", "positions_angstrom": [[1.491, 1.993, 8.806], [10.337, 4.664, 9.756], [9.067, 2.102, 5.3], [6.306, 8.794, 11.384], [9.126, 8.83, 7.458], [2.577, 3.78, 10.598], [10.117, 4.784, 8.182], [3.852, 3.66, 6.469], [1.049, 8.034, 7.525], [5.168, 8.74, 10.184], [8.272, 7.332, 5.457], [5.706, 0.946, 8.027], [7.138, 1.987, 9.907], [0.421, 10.106, 8.931], [5.2, 6.271, 7.084], [8.322, 10.027, 5.262], [3.523, 3.583, 8.029], [0.686, 0.856, 9.889], [6.881, 3.136, 11.04], [5.448, 3.779, 10.914], [1.738, 0.546, 11.04], [2.605, 4.09, 5.557], [10.39, 8.672, 8.46], [5.872, 8.541, 12.91], [9.391, 6.293, 11.683], [8.544, 10.405, 10.918], [6.552, 3.356, 13.91], [9.526, 4.736, 11.169], [1.323, 4.971, 5.931], [8.034, 4.657, 5.654], [4.728, 7.453, 6.078], [4.507, 6.543, 8.531], [7.152, 0.854, 8.778], [3.943, 8.838, 6.374], [2.736, 7.712, 10.122], [4.949, 4.838, 6.379], [8.087, 4.189, 10.789], [9.481, 3.463, 7.478], [6.614, 1.457, 5.581], [8.233, 0.871, 7.559], [0.058, 4.29, 5.192], [7.803, 10.049, 9.492], [4.027, 6.592, 12.125], [4.047, 7.977, 9.227], [1.112, 4.947, 7.559], [1.286, 8.006, 5.912], [-0.167, 4.136, 12.429], [10.182, 4.322, 15.351], [4.82, 10.1, 5.947], [6.773, 6.34, 7.345], [7.123, 10.27, 11.76], [9.921, 7.631, 9.587], [9.26, 3.594, 5.861], [5.319, 1.043, 6.437], [2.464, 3.234, 9.168], [9.401, 9.144, 11.496], [2.055, 10.392, 12.531], [9.29, 6.03, 7.542], [9.034, 8.709, 5.833], [0.013, 8.662, 5.184], [8.076, 6.075, 6.461], [2.578, 8.879, 5.523], [1.52, 6.485, 5.434], [8.101, 0.973, 5.936], [2.761, 1.062, 13.357], [2.822, 7.574, 11.759], [9.014, 7.672, 10.921], [3.008, 9.09, 12.319], [3.565, 8.89, 7.953], [4.25, 2.17, 6.041], [0.72, 9.805, 13.236], [9.69, 1.095, 10.633], [6.143, 5.899, 22.601], [-0.401, 2.174, 17.178], [3.431, 6.136, 22.701], [8.803, 2.078, 18.804], [9.804, 6.128, 17.356], [5.572, 10.905, 15.4], [4.513, 7.88, 15.571], [3.547, 2.233, 22.74], [7.455, 0.784, 22.743], [7.099, 2.605, 17.844], [6.764, 4.7, 19.544], [8.602, 9.282, 18.895], [7.484, 2.787, 15.116], [6.212, 7.826, 21.914], [0.649, 4.092, 21.132], [4.509, 7.849, 23.134], [9.728, 4.016, 22.72], [4.176, 7.595, 18.69], [3.08, 0.651, 17.294], [0.39, 4.239, 17.294], [5.451, 9.449, 17.695], [5.952, 0.894, 17.378], [7.545, 1.808, 20.404], [7.399, 7.691, 10.845], [8.805, 9.606, 22.536], [1.668, 4.193, 19.246], [3.764, 9.615, 18.921], [7.402, 7.757, 18.406], [3.1, 2.51, 18.438], [7.271, 8.584, 23.307], [7.558, 6.709, 20.77], [8.421, 5.636, 22.294], [4.938, 2.482, 21.307], [3.202, 5.819, 18.976], [1.961, 2.642, 21.658], [4.141, 5.923, 20.886], [9.982, 10.797, 19.278], [1.577, 5.548, 22.138], [2.226, 11.025, 22.9], [7.73, 9.539, 20.825], [5.633, 4.404, 21.152], [4.894, 0.923, 19.226], [2.604, 9.942, 20.617], [4.744, 2.604, 17.018], [9.504, 7.296, 22.78], [3.42, 9.462, 22.37], [5.739, 7.485, 17.184], [5.868, 4.146, 17.794], [3.878, 4.183, 23.215], [4.739, 0.543, 22.86], [7.266, 3.823, 22.199], [4.328, 4.024, 19.197], [1.672, 6.93, 19.682], [8.418, 6.004, 18.988], [4.485, 5.68, 17.131], [8.632, 2.328, 22.077], [9.816, 7.741, 19.439], [9.953, 0.878, 22.688], [10.0, 9.119, 17.162], [6.621, 9.4, 14.542], [6.075, 0.643, 21.234], [0.708, 7.551, 17.862], [1.455, 7.839, 15.643], [2.124, 7.876, 22.596], [0.934, 0.746, 21.167], [6.82, 4.95, 13.811], [0.54, 7.353, 21.389], [5.045, 9.297, 20.967], [-0.465, 2.432, 20.593], [9.756, 5.576, 20.704], [0.082, 9.322, 21.503], [1.928, 9.139, 18.159], [8.504, 10.134, 14.549], [0.909, 10.833, 17.592], [7.074, 5.627, 17.186], [8.183, 5.816, 15.292], [3.958, 4.474, 12.274], [-0.178, 9.105, 14.842], [1.431, 6.922, 12.292], [9.306, 4.067, 18.605], [0.524, 5.732, 13.553], [0.622, 10.92, 15.582], [2.425, 5.299, 14.202], [7.838, 10.824, 17.835], [9.743, 7.12, 14.316], [4.924, 3.132, 13.996], [3.034, 6.61, 15.629], [7.136, 7.87, 15.652], [3.533, 1.75, 15.23], [2.092, 3.09, 16.814], [1.918, 5.916, 17.291], [1.698, 1.42, 19.263], [7.125, 2.562, 12.557], [9.524, 2.002, 15.054]]}, "run_times": ["melt and quench of 2 cells with the learned potential PET-MAD, 64 runs (166 atoms): 2,068 to 4,930 s each on 4 vCPUs (AMD EPYC, Intel Xeon).", "r²SCAN relaxation in VASP, 128 runs (166 atoms): 1,004 to 11,550 s each on 16 vCPUs (AMD EPYC, Intel Xeon).", "HSE06 single point in VASP, 4 runs (166 atoms): 1,607 to 2,056 s each on 16 vCPUs (AMD EPYC, Intel Xeon)."]}